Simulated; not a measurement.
{"formula": "Ba2MgHfS5", "space_group": "Cmc2_1", "property": "relaxed structure and formation energy", "method": {"name": "r²SCAN+rVV10", "program": "dft", "known_error": "On compounds with a large volume per atom in our tests, it missed measured formation enthalpies by 0.06 eV per atom and volumes by 1.7% on average. Its competing phases and elements may have used any of our builds. Put on one zero, their energies agreed within 0.13 meV per atom in nine of ten, but about one magnetic run in fifty ended in another state."}, "notes": ["A learned potential took the relaxation's first steps, and DFT finished it. No distortion of lower symmetry was looked for, except any that an order of spins or orbitals brings, so the crystal may be unstable against one.", "The values with spin–orbit coupling rest on a further run, with no atom moved. All the others leave it out.", "The hull is built from a list of measured and predicted phases of these elements, in the same method. Most of those were relaxed by a learned potential and then loosely by DFT, which in a few left the potential's cell as it was.", "In our tests the cohesive energies of 22 transition metals missed by 0.4 eV per atom on average, and a compound carries its elements' errors in proportion.", "A label such as Ba1 counts that element's sites, in the structure's order.", "The formation energy is relative to bcc Ba, hcp Mg, hcp Hf and orthorhombic S₈.", "Our list of phases has no other structure of this formula, so none was compared.", "The gap in r²SCAN+rVV10 is typically 20 to 30% too narrow, by our tests."], "values": {"formation_energy_eV_per_atom": -2.081, "energy_above_hull_meV_per_atom": 55, "cohesive_energy_eV_per_atom": 5.23, "band_gap_eV": 1.54, "gap_is_direct": false, "least_direct_gap_eV": 1.64, "density_g_per_cm3": 4.68, "volume_Å3_per_atom": 25.15, "magnetic_order": "none", "formation_energy_with_spin_orbit_eV_per_atom": -2.08, "band_gap_with_spin_orbit_eV": 1.52, "least_direct_gap_with_spin_orbit_eV": 1.62, "dimensions_of_bonding": 3, "is_polar": true, "nearest_neighbours_Å": {"Mg–S": 2.36, "Hf–S": 2.45, "Ba–S": 3.04}, "neighbours": {"Ba1": "8 S at 3.06 to 3.59 Å", "Ba2": "8 S at 3.04 to 3.45 Å", "Mg": "4 S (1 at 2.36, 2 at 2.41 and 1 at 2.58 Å) [MgS₄, with angles of 96, 112 and 122°]", "Hf": "6 S at 2.45 to 2.65 Å [HfS₆ octahedron, angles 81 to 100°]", "S1": "2 Mg at 2.41 Å, 1 Hf at 2.61 Å and 2 Ba at 3.45 and 3.49 Å", "S2": "2 Hf at 2.60 Å (100° apart) and 3 Ba (1 at 3.13 and 2 at 3.24 Å)", "S3": "1 Mg at 2.58 Å, 2 Hf at 2.65 Å and 3 Ba (1 at 3.27 and 2 at 3.59 Å)", "S4": "1 Hf at 2.45 Å and 4 Ba (2 at 3.18 and 2 at 3.20 Å)", "S5": "1 Mg at 2.36 Å and 4 Ba (2 at 3.04 and 2 at 3.06 Å)"}, "shortest_distances_of_other_pairs_Å": {"Mg–Hf": 3.52, "Ba–Hf": 3.98, "Ba–Ba": 4.0, "Mg–Mg": 4.0, "Hf–Hf": 4.0}, "lowest_mixture_of_other_formulas": [{"formula": "Ba4HfS6", "space_group": "R-3c", "share_of_atoms": 0.407, "formation_energy_eV_per_atom": -2.35, "structure_is_by_analogy": true}, {"formula": "BaHfS3", "space_group": "Pnma", "share_of_atoms": 0.37, "formation_energy_eV_per_atom": -2.164, "structure_is_from": "the Materials Project"}, {"formula": "MgS", "space_group": "Fm-3m", "share_of_atoms": 0.222, "formation_energy_eV_per_atom": -1.699, "structure_is_from": "the Materials Project"}], "energy_above_that_mixture_meV_per_atom": 55}, "structure": {"cell": {"a": 3.996, "b": 17.667, "c": 12.826}, "sites": [["Ba", "4a", 0, 0.1072, 0], ["Ba", "4a", 0, 0.1305, 0.3771], ["Mg", "4a", 0, 0.4444, 0.2342], ["Hf", "4a", 0, 0.2119, 0.6662], ["S", "4a", 0, 0.0661, 0.6308], ["S", "4a", 0, 0.2826, 0.0362], ["S", "4a", 0, 0.3067, 0.2998], ["S", "4a", 0, 0.3502, 0.6836], ["S", "4a", 0, 0.5017, 0.4003]], "relaxed_in": "r²SCAN+rVV10", "before_relaxation": {"source": "a calculated one from the Alexandria database", "space_group": "Cmc2_1", "cell": {"a": 4.034, "b": 17.902, "c": 13.012}, "sites": [["Ba", "4a", 0, 0.1067, 0], ["Ba", "4a", 0, 0.1292, 0.3747], ["Mg", "4a", 0, 0.44, 0.2327], ["Hf", "4a", 0, 0.2132, 0.6626], ["S", "4a", 0, 0.0687, 0.6293], ["S", "4a", 0, 0.2818, 0.034], ["S", "4a", 0, 0.3041, 0.2943], ["S", "4a", 0, 0.3502, 0.6812], ["S", "4a", 0, 0.4998, 0.3961]]}}, "notes_on_the_results": {"notes": ["Through its 8 S, Ba1 shares faces with 3 Ba, edges with 3 Ba, 2 Mg and 3 Hf, and corners with 4 Ba, 2 Mg and 3 Hf. Through its 8 S, Ba2 shares faces with 3 Ba and 1 Hf, edges with 3 Ba and 2 Hf, and corners with 4 Ba, 5 Mg and 2 Hf. Through its 4 S, Mg shares edges with 2 Ba and 2 Hf, and corners with 7 Ba and 2 Mg (Mg–S–Mg 112°). Through its 6 S, Hf shares a face with 1 Ba, edges with 5 Ba, 2 Mg and 2 Hf, and corners with 5 Ba.", "No moments survive from a start with parallel spins.", "The band gap is indirect, from Γ to the zone-boundary point k = (0, 1, 0). The least direct gap lies at Γ. Here k is in the reciprocal axes of the conventional cell."]}, "run_times": {"relaxation_and_ground_state": ["The learned potential PET-MAD, first guess at the structure, which DFT may not use (18 atoms): 9 s on 4 vCPUs (Intel Xeon).", "r²SCAN+rVV10 single point, 2 runs (18 atoms): 20 s (20 k-points) and 45 s (24 k-points, spin-polarised) on 4 vCPUs (AMD EPYC).", "r²SCAN+rVV10 single point (18 atoms, 120 k-points): 20 s on 16 vCPUs (AMD EPYC).", "r²SCAN+rVV10 relaxation (18 atoms, 24 k-points, 6 steps): 25 s on 16 vCPUs (AMD EPYC).", "r²SCAN+rVV10 single point with band energies (18 atoms, 24 k-points, bands at 48 k-points): 21 s on 16 vCPUs (AMD EPYC).", "r²SCAN+rVV10 single point with band energies (18 atoms, 24 k-points, bands at 8 k-points): 28 s on 4 vCPUs (AMD EPYC).", "r²SCAN+rVV10+SOC single point with band energies (18 atoms, 20 k-points, bands at 12 k-points): 66 s on 16 vCPUs (AMD EPYC).", "Together these used 42 vCPU-minutes."]}}